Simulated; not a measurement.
{"material": "amorphous Ni₈₄P₁₆", "nominal_atomic_percent": {"Ni": 84, "P": 16}, "how_its_cells_were_made": "The learned potential PET-MAD-S 1.6 cooled 6 melts of about 100 atoms (starting temperature 1500 to 1700 K) at 17 to 18 K/ps, with its pressure corrected to DFT's, to 45% of their starting temperature, and then to 300 K in a few ps. VASP, in r²SCAN at one k-point, with collinear spin from a ferromagnetic start, then relaxed each glass's atoms and volume at 0 K. So fast a quench leaves more disorder than a real glass has, and the composition may really crystallise or unmix.", "cell": "Number 1 of 6. One cell's values scatter about the glass's.", "atoms_in_the_cell": {"Ni": 84, "P": 16}, "structure": {"method": "A learned potential's quench, relaxed in r²SCAN by VASP.", "cubic_cell_side_angstrom": 10.239, "positions_angstrom": {"Ni": [[7.14, 0.63, 1.05], [10.2, 8.4, 2.22], [5.25, 3.82, 4.3], [0.53, 0.74, 6.41], [0.54, 6.51, 4.53], [5.18, 6.1, 6.85], [5.61, 5.03, 2.11], [8.63, 9.42, 6.15], [7.1, 8.79, 9.63], [0.33, 4.0, 3.61], [6.3, 7.0, 0.66], [10.1, 3.2, 5.83], [7.64, 8.57, 1.92], [8.85, 9.95, 8.53], [5.04, 9.08, 0.83], [9.68, 5.94, 2.42], [3.95, 9.34, 3.19], [7.89, 4.3, 2.87], [9.21, 1.55, 10.18], [1.37, 6.6, 1.1], [10.21, 3.11, 8.3], [2.72, 10.01, 7.33], [7.71, 3.07, 4.92], [4.4, 7.58, 4.97], [5.57, 7.58, 2.86], [1.25, 4.45, 9.93], [7.45, 4.97, 0.51], [0.82, 6.64, 8.9], [2.7, 1.19, 2.64], [3.12, 4.7, 1.35], [8.47, 1.73, 7.09], [7.68, 6.51, 6.35], [0.42, 8.65, 9.98], [5.88, 4.03, 8.2], [3.37, 4.16, 8.77], [8.62, 7.56, 4.01], [9.11, 2.15, 2.73], [3.94, 5.82, 3.49], [4.93, 9.85, 5.89], [2.6, 8.26, 8.99], [2.81, 3.52, 3.51], [0.76, 1.43, 3.92], [2.45, 8.91, 1.23], [5.02, 5.22, 10.02], [8.75, 10.04, 3.47], [2.19, 2.18, 7.92], [2.56, 0.01, 4.95], [2.8, 6.13, 7.51], [9.23, 5.24, 9.09], [8.87, 7.52, 8.2], [0.58, 8.72, 7.45], [6.66, 8.44, 4.89], [5.92, 2.17, 6.47], [3.3, 2.48, 0.38], [6.43, 5.95, 4.39], [5.77, 2.93, 0.34], [8.87, 7.07, 0.38], [8.21, 4.23, 7.08], [6.84, 1.21, 8.88], [9.6, 4.01, 1.0], [6.57, 2.21, 2.94], [0.65, 0.45, 1.28], [0.09, 5.5, 6.88], [4.54, 1.49, 4.29], [2.99, 0.25, 9.84], [4.05, 3.82, 6.48], [7.93, 3.27, 9.19], [2.17, 2.53, 5.48], [4.82, 7.34, 9.04], [6.18, 9.93, 3.15], [1.25, 2.84, 1.77], [2.3, 7.61, 3.4], [0.82, 0.45, 8.82], [6.97, 6.16, 8.71], [3.89, 7.01, 1.23], [2.19, 7.84, 5.92], [7.06, 0.71, 4.97], [4.79, 1.02, 1.86], [4.97, 9.73, 8.42], [2.4, 5.27, 5.26], [0.39, 9.04, 4.78], [8.89, 5.16, 4.86], [6.43, 8.21, 7.3], [4.5, 2.03, 8.43]], "P": [[1.74, 4.11, 7.01], [6.32, 4.44, 6.07], [9.15, 1.32, 5.0], [4.02, 8.11, 7.1], [3.8, 1.47, 6.39], [7.79, 2.79, 1.14], [5.1, 0.81, 10.08], [4.51, 3.12, 2.27], [8.97, 9.65, 0.58], [2.89, 6.1, 9.75], [1.17, 2.2, 9.98], [7.52, 6.4, 2.43], [9.64, 7.46, 6.08], [6.86, 0.08, 7.1], [1.79, 5.46, 2.96], [1.54, 9.68, 3.06]]}}, "density": {"method": "The volume that VASP's r²SCAN gave after the learned potential's quench.", "known_error": "Against 31 measured amorphous metals it was 3% high on average, and its root-mean-square error in a change was 9%.", "g_per_cm3": 8.39}}